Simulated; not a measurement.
{"formula": "Ag2CdSiSe4", "space_group": "I-42m", "property": "point defect", "of": {"defect": "interstitial H"}, "method": {"name": "HSE06 supercell at one k-point, with the atoms held where r²SCAN+rVV10 left them after a search in PBEsol, and corrected for its size", "program": "VASP 6.6.1, with our DFT code for the band gap and the permittivities, and pydefect 0.10.1 for the correction", "known_error": "Hydrogen's levels were 0.09 eV from measured ones on average in eight semiconductors."}, "notes": ["Charges from +1 to −1 were calculated, in a supercell of 48 atoms whose images lie 11.0 Å apart. There, at one mean-value k-point, away from Γ, VASP relaxed eleven defect structures with PBEsol, and then, with r²SCAN+rVV10, the best at each charge that the defect held. A relaxation stops, often at its first step in the second functional, once it is predicted to gain under 4 meV more in the first or 8 meV in the second, and that gain is counted. One that runs out of steps may have up to 50 meV left. The size correction (after Kumagai and Oba) uses a static permittivity of 9.1 to 10.7 by axis.", "Only its likeliest places were calculated, so a lower one may have been missed. Only the nearest neighbours are listed, so longer bonds may be left out.", "The remaining notes are on the crystal's structure and ground state.", "Another structure of this formula, one from our own calculations in space group I-4, lies 12 meV per atom below the crystal.", "r²SCAN+rVV10 puts Cu's and Ag's filled d levels too high, so such a compound's gap is typically 0.6 to 1.1 eV too narrow, and can close."], "values": {"host_band_gap_eV": 1.4, "stable_charges": [1, -1], "transition_levels": [{"charges": "+1/-1", "above_valence_band_eV": 1.14, "below_conduction_band_eV": 0.26}]}, "structure": {"cell": {"a": 5.805, "c": 12.01}, "sites": [["Ag", "4d", 0, 0.5, 0.25], ["Cd", "2a", 0, 0, 0], ["Si", "2b", 0, 0, 0.5], ["Se", "8i", 0.2217, 0.2217, 0.3846]], "relaxed_in": "r²SCAN+rVV10", "starting_structure": "a calculated one, made by putting other elements into a structure from the Materials Project or the Crystallography Open Database and relaxing it with the learned potential PET-OMat"}, "ground_state": {"method": "r²SCAN+rVV10", "program": "our DFT code", "energy_above_hull_meV_per_atom": 30, "magnetic_order": "none"}, "notes_on_the_results": {"notes": ["VASP then ran HSE06 on three of the defect's structures and on the perfect cell, with the atoms held. Those are the states that were stable in r²SCAN or might become so, and the hybrid hasn't tested any other charge. The valence-band top is the perfect cell's highest level, moved by r²SCAN's step from its k-point to the true top, and the gap of 1.4 eV is HSE06's by our DFT code.", "As the Fermi level rises through the gap, the defect's charge goes from +1 to −1. (+1/−1) lies 1.14 eV above the valence-band top and 0.26 eV below the conduction-band bottom. It takes more than one electron at once (negative U), and there the charge 0 lies 0.25 eV higher by a hydrogen-like estimate.", "Counting from the valence-band top, the study from r²SCAN+rVV10's energies, in the same gap, has (+1/−1) at 0.99 eV.", "At a charge of +1, it has 1 Se at 1.51 Å, and one Ag atom has moved 0.8 Å away from it. At a charge of −1, it has 1 Si at 1.48 Å, and one Si atom has moved 0.8 Å towards it."]}, "run_times": {"this_property": ["Our DFT code, r²SCAN single point, 2 runs (8 atoms): 8 s (200 k-points) and 9 s (75 k-points) on 4 vCPUs.", "Our DFT code, r²SCAN single point with band energies, 3 runs (8 atoms): from 7 s (5×5×5 k-mesh, bands at 4 k-points) to 16 s (147 k-points, bands at 71 k-points) on 4 vCPUs, summing to 34 s.", "Our DFT code, HSE06 single point with band energies (8 atoms, 75 k-points, bands at 2 k-points): 79 s on 16 vCPUs (Intel Xeon).", "Our DFT code, r²SCAN DFPT Γ-point phonons, permittivity and Born charges with their ground state (8 atoms, 147 k-points, 8×8×8 k-mesh for the density and further k-points of its own for the field's response): 8.8 min on 4 vCPUs (Intel Xeon Platinum 8259CL).", "pydefect, finite-size charge corrections, 14 runs: 1 to 5 s each on 4 vCPUs, summing to 35 s.", "Its runs, timed or not, include those on the perfect crystal, and the semilocal search for the defect's structures."]}}